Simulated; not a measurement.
{"formula": "C24H32CdN4O14S2", "space_group": "P-1", "property": "Bader charges", "method": {"name": "r²SCAN+rVV10, with Bader's analysis of the density", "program": "our DFT code", "known_error": "In our tests on over 100 crystals, our DFT code's and VASP's mean charges of an element differed by 0.01 e in the median, and by about 0.3 e at most, in perchlorates, where our DFT code's match a calculation with all the electrons."}, "notes": ["Sites are numbered by element in the order of the structure's list, and are given only where an element's atoms differ by 0.05 e or more.", "A Bader charge is not an oxidation state: in a salt it's usually smaller, and in an alloy it also counts how the atoms share the space.", "Our own script averages the atoms' charges, and gives any maximum of the density on a bond between two like atoms of a non-metal or metalloid to those atoms.", "The remaining notes are on the crystal's structure and ground state.", "The gap in r²SCAN+rVV10 is typically 20 to 30% too narrow, by our tests."], "values": {"mean_charges_e": {"N": -1.33, "H": 0.35, "Cd": 1.4, "C": 0.19, "O": -1.33, "S": 3.38}, "charges_of_unlike_sites_e": {"H1": 0.1, "H2": 0.09, "H3": 0.64, "H4": 0.65, "H5": 0.11, "H6": 0.64, "H7": 0.07, "H8": 0.63, "H9": 0.62, "H10": 0.06, "H11": 0.51, "H12": 0.62, "H13": 0.1, "H14": 0.12, "H15": 0.08, "H16": 0.49, "C1": -0.02, "C2": -0.01, "C3": 0.55, "C4": -0.01, "C5": -0.01, "C6": -0.03, "C7": -0.21, "C8": -0.01, "C9": 0.55, "C10": -0.04, "C11": 0.0, "C12": 1.56, "O1": -1.29, "O2": -1.27, "O3": -1.25, "O4": -1.4, "O5": -1.25, "O6": -1.42, "O7": -1.41}, "mean_basin_volumes_Å3": {"N": 16.3, "H": 3.9, "Cd": 14.9, "C": 10.3, "O": 18.1, "S": 5.1}}, "structure": {"cell": {"a": 6.66, "b": 10.318, "c": 11.445, "alpha": 76.49, "beta": 74.61, "gamma": 81.12}, "sites": [["N", "2i", 0.1787, 0.7934, 0.0482], ["N", "2i", 0.4177, 0.3203, 0.2454], ["H", "2i", 0.0654, 0.1031, 0.625], ["H", "2i", 0.0921, 0.3002, 0.8783], ["H", "2i", 0.0677, 0.79, 0.6599], ["H", "2i", 0.085, 0.1379, 0.18], ["H", "2i", 0.0818, 0.483, 0.2043], ["H", "2i", 0.1132, 0.6821, 0.774], ["H", "2i", 0.1313, 0.7053, 0.4757], ["H", "2i", 0.2174, -0.0033, 0.1894], ["H", "2i", 0.2504, 0.9021, 0.4507], ["H", "2i", 0.2862, 0.5558, 0.5587], ["H", "2i", 0.2634, 0.3157, 0.2514], ["H", "2i", 0.2978, 0.9317, 0.5689], ["H", "2i", 0.333, 0.3433, 0.9445], ["H", "2i", 0.466, 0.8703, -0.0184], ["H", "2i", 0.4825, 0.3625, 0.6596], ["H", "2i", 0.5019, 0.2322, 0.2705], ["Cd", "1a", 0, 0, 0], ["C", "2i", -0.003, 0.6878, 0.4476], ["C", "2i", 0.0606, 0.4421, 0.5309], ["C", "2i", 0.0761, 0.6862, 0.1087], ["C", "2i", 0.1137, 0.2023, 0.6102], ["C", "2i", 0.1755, 0.5646, 0.1553], ["C", "2i", 0.2358, 0.4577, 0.5709], ["C", "2i", 0.2872, 0.2207, 0.6482], ["C", "2i", 0.3483, 0.3487, 0.6287], ["C", "2i", 0.3871, 0.7819, 0.0304], ["C", "2i", 0.3921, 0.5527, 0.1378], ["C", "2i", 0.4985, 0.6636, 0.0728], ["C", "2i", 0.4814, 0.5725, 0.8144], ["O", "2i", -0.0013, 0.739, 0.7413], ["O", "2i", 0.145, 0.0639, 0.1353], ["O", "2i", 0.2002, 0.8938, 0.5397], ["O", "2i", 0.3083, 0.0776, 0.8639], ["O", "2i", 0.2899, 0.5701, 0.8316], ["O", "2i", 0.4008, 0.9643, 0.6893], ["O", "2i", 0.3667, 0.8857, 0.29], ["S", "2i", 0.4164, 0.0835, 0.7333]], "relaxed_in": "r²SCAN+rVV10", "starting_structure": "a measured one from the Crystallography Open Database"}, "ground_state": {"method": "r²SCAN+rVV10", "program": "our DFT code", "energy_above_hull_meV_per_atom": 166, "magnetic_order": "none"}, "notes_on_the_results": {"notes": ["The basins leave out 2% of the cell, where the density is under 0.001 electrons per bohr³.", "The remaining notes are on the crystal's structure and ground state.", "Its volume ends 8% smaller than in the measured structure from which it began. The calculation leaves out thermal and zero-point expansion."]}, "run_times": {"this_property": ["Our DFT code, r²SCAN+rVV10 single point with Bader charges (77 atoms, 60 k-points): 48 s on 16 vCPUs (AMD EPYC)."]}}